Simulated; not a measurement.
{"formula": "InAs", "space_group": "F-43m", "property": "a dopant's or impurity's charge states, levels and formation energy", "of": {"defect": "Zr on In's site"}, "series": ["Guests on In's site in InAs (F-43m)", "Zr on In's site in different crystals"], "results": {"r²SCAN+rVV10": {"method": {"name": "r²SCAN+rVV10 supercell at one k-point, searched from several starting structures in PBEsol, corrected for its size, and set against HSE06's band edges, with the energies of the states that are stable or nearly so from a larger supercell of 128 atoms at four k-points", "program": "VASP 6.6.1 for the supercells and the alignment of the band edges, and our DFT code for the host's permittivities, gap in HSE06 and competing phases, with our own scripts for the search, the relaxations and the size correction", "known_error": "As it's run here, against 33 measured levels of 4d and 5d metals on a site (21 in Si or Ge), this method was 0.18 eV off on average, or 14% of the gap (35% at worst), and mostly too high, where guessing mid-gap is 26% off. Any that it didn't find in the gap (5) count as at its edge. That passed our mark. As it's run here, 16 levels of single donors were 0.12 eV from measured ones on average, or 39% of their mean depth. It gave no value for 4 more, which may be the harder ones. For impurities of all sorts it missed our pass mark in Ge, since it lacked over a fifth of the levels and it often mistook the change from one guest to another: 29 levels were 24% of the gap off on average, and mostly too high. The tests of the method as it's run here weren't blind: the calculation, and our rules for which values count, were refined after results on those cases had been seen, though nothing was fitted to them. With earlier builds and no larger supercell, a blind test missed our pass mark on 20 donors, whose depths were 0.15 eV from measured ones on average (75% of the mean depth). Formation energies were checked only for 8 interstitial 3d metals in Si, and were 0.43 eV (16%) from measured ones on average, and mostly too low.", "formation_energies": "They are VASP's, all lowered by 0.01 eV, which is our DFT code's difference from it on single points at a charge of +1, each with its own elements. That is because VASP's PAW files here are lighter."}, "values": {"host_band_gap_in_HSE06_eV": 0.43, "stable_charges": [1, 0], "transition_levels": [{"charges": "+1/0", "rests_on": "a hydrogen-like model with r²SCAN's band mass", "above_valence_band_eV": 0.42, "below_conduction_band_eV": 0.0, "kind": "shallow donor"}], "formation_energy_with_fermi_level_at_valence_band_top_eV": {"+1": 1.16, "0": 1.59}, "formation_energy_with_fermi_level_in_mid_gap_eV": 1.38, "growth_for_these_energies": {"favours_the_defect": "most", "chemical_potentials_from_elements_at_0_K_eV": {"Zr": -2.44, "In": -0.45}, "in_equilibrium_with": ["solid ZrAs from the Materials Project"]}}, "bader_charges": {"method": "Bader's partition of r²SCAN+rVV10's density in our DFT code, on VASP's structures and spins, in units of e. They are usually much smaller than formal charges.", "by_the_cell's_charge": {"+1": {"guest": 1.8, "atom_that_it_replaces": 0.84, "nearest_neighbours": [{"element": "As", "count": 4, "mean_charge": -1.04, "in_the_perfect_crystal": -0.84}]}}}, "second_code": {"method": "Our DFT code repeated the stable states in r²SCAN+rVV10 as single points on VASP's structures and spins, with its own PAW files and its own energies of the elements. It then searched each for a lower electronic state, with the spin free and the atoms held. The structures, the band edges, any change in a larger supercell and any hydrogen-like estimate are taken from the first calculation, so those aren't checked.", "formation_energy_from_the_elements_in_mid_gap": {"VASP_eV": -0.61, "dft_eV": -0.62, "difference_as_percent": -1.3}, "search_by_charge": {"+1": "It found no state more than 0.05 eV lower."}}}, "HSE06": {"method": {"name": "HSE06 supercell at one k-point, with the atoms relaxed from where r²SCAN+rVV10 left them after a search in PBEsol, and corrected for its size, with r²SCAN+rVV10's changes of energy in a larger supercell of 128 atoms at four k-points", "program": "Our DFT code, after the semilocal runs in VASP 6.6.1, with our own scripts for the search, the relaxations and the size correction", "known_error": "As it's run here, against 33 measured levels of 4d and 5d metals on a site (21 in Si or Ge), this method was 0.12 eV off on average, or 10% of the gap (32% at worst), and mostly too high, where guessing mid-gap is 26% off. Any that it didn't find in the gap (6) count as at its edge. That passed our mark. As it's run here, 19 levels of single donors were 0.10 eV from measured ones on average, or 32% of their mean depth. It gave no value for 1 more, which may be the harder ones. For impurities of all sorts it missed our pass mark in Ge, since it lacked over a fifth of the levels and it often mistook the change from one guest to another: 30 levels were 24% of the gap off on average, and mostly too high. The tests of the method as it's run here weren't blind: the calculation, and our rules for which values count, were refined after results on those cases had been seen, though nothing was fitted to them. With an earlier build of VASP, no larger supercell and the atoms held, a blind test missed our pass mark on 20 donors, whose depths were 0.13 eV from measured ones on average (59% of the mean depth)."}, "values": {"host_band_gap_eV": 0.43, "stable_charges": [1, 0], "transition_levels": [{"charges": "+1/0", "rests_on": "a hydrogen-like model with r²SCAN's band mass", "above_valence_band_eV": 0.43, "below_conduction_band_eV": 0.0, "kind": "shallow donor"}]}}, "DD-RSH-CAM": {"method": {"name": "DD-RSH-CAM supercell at one k-point, with the atoms relaxed from where r²SCAN+rVV10 left them after a search in PBEsol, and corrected for its size, with r²SCAN+rVV10's changes of energy in a larger supercell of 128 atoms at four k-points", "program": "Our DFT code, after the semilocal runs in VASP 6.6.1, with our own scripts for the search, the relaxations and the size correction", "known_error": "As it's run here, against 31 measured levels of 4d and 5d metals on a site (21 in Si or Ge), this method was 0.17 eV off on average, or 13% of the gap (32% at worst), and mostly too high, where guessing mid-gap is 25% off. Any that it didn't find in the gap (6) count as at its edge. That passed our mark. It gave no value for 2 more. As it's run here, 20 levels of single donors were 0.15 eV from measured ones on average, or 50% of their mean depth, and mostly too deep. For impurities of all sorts it missed our pass mark in Ge, since it lacked over a fifth of the levels and it often mistook the change from one guest to another: 30 levels were 23% of the gap off on average, and mostly too high. The tests of the method as it's run here weren't blind: the calculation, and our rules for which values count, were refined after results on those cases had been seen, though nothing was fitted to them. With an earlier build of VASP, no larger supercell and the atoms held, a blind test missed our pass mark on 17 donors, whose depths were 0.19 eV from measured ones on average (79% of the mean depth)."}, "values": {"host_band_gap_eV": 0.53, "stable_charges": [1, 0], "transition_levels": [{"charges": "+1/0", "rests_on": "a hydrogen-like model with r²SCAN's band mass", "above_valence_band_eV": 0.53, "below_conduction_band_eV": 0.0, "kind": "shallow donor"}]}}}, "formation_energy_from_the_elements_in_mid_gap": {"about": "The guest comes from its element at 0 K, and any atom that it replaces returns to its own, so no compound limits their chemical potentials. The Fermi level is in the middle of HSE06's gap, and each method has its own lowest charge there. The elements have r²SCAN's structures and magnetic orders in each method, but for weak moments and moves worth under 0.05 eV, and any change that r²SCAN found in a larger supercell is added in each. Unless it's noted otherwise, the r²SCAN and rev-vdW-DF2 values are VASP's, shifted by our DFT code's difference from it on single points in r²SCAN. The HSE06 value comes from the same code and supercells as its levels, with no dispersion forces. The rev-vdW-DF2 value comes from single points in VASP on r²SCAN's structures and spins, at each charge within 0.5 eV of the lowest in r²SCAN. HSE06's and rev-vdW-DF2's formation energies haven't been checked against measurements. HSE06's value rests on elemental Zr, and a hybrid is poorly suited to a metal with partly filled d bands.", "r²SCAN+rVV10": {"program": "VASP, shifted towards our DFT code", "charge": 1, "energy_eV": -0.62}, "HSE06": {"program": "our DFT code", "charge": 1, "energy_eV": -0.57, "by_charge_with_fermi_level_at_valence_band_top_eV": {"+1": -0.78}}, "rev-vdW-DF2": {"program": "VASP, shifted towards our DFT code", "charge": 1, "energy_eV": -0.54}, "agreement": {"on_the_sign": "they agree", "spread_eV": 0.08, "spread_as_percent_of_the_mean_size": 14}}, "explaining_quantities": {"about": "These are for the first supercell, and the charges that came out stable, except those whose energy is only an estimate. Each functional relaxes from the last one's structure, and stops once it's predicted to gain under 8 meV more (16 in r²SCAN, after its first step), so distances may be a few hundredths of an Å off its own minimum, or still the last one's. One k-point can split bonds that should be equal, by as much as 6% for a soft centre in a narrow gap, and so a splitting of that size doesn't show a real distortion. A guest's move off its site may be false too. Orbitals are Kohn–Sham ones at the supercell's one k-point, which misses the band edges, and count from that functional's own valence-band top with no correction for the cell's charge, so they aren't transition levels. The nearest atoms needn't all be bonded.", "host_band_edges_on_r²SCAN+rVV10's_structure_with_the_mean_potentials_aligned": {"r²SCAN+rVV10": {"valence_band_top_eV": 0.0, "conduction_band_bottom_eV": 0.13}, "HSE06": {"valence_band_top_eV": -0.16, "conduction_band_bottom_eV": 0.26}}, "host_static_permittivity_in_HSE06_principal_values": [14.7, 14.7, 14.7], "r²SCAN+rVV10": {"moments_and_shares": "within VASP's atomic spheres", "nearest_atoms_of_the_replaced_atom_Å": {"As": [2.63, 2.63, 2.64, 2.64]}, "by_charge": {"+1": {"nearest_atoms_Å": {"As": [2.62, 2.62, 2.63, 2.63]}, "largest_move_of_a_host_atom_Å": 0.09, "the_cell's_moment_μB": 0, "highest_filled_orbital": {"eV": -0.21, "percent_on_the_guest": 2}, "lowest_empty_orbital": {"eV": 1.15, "percent_on_the_guest": 63}}}}, "HSE06": {"moments_and_shares": "Hirshfeld's and Voronoi's, in our DFT code", "nearest_atoms_of_the_replaced_atom_Å": {"As": [2.63, 2.63, 2.64, 2.64]}, "by_charge": {"+1": {"nearest_atoms_Å": {"As": [2.61, 2.61, 2.61, 2.61]}, "largest_move_of_a_host_atom_Å": 0.1, "the_cell's_moment_μB": 0, "highest_filled_orbital": {"eV": -0.28, "percent_on_the_guest": 2}, "lowest_empty_orbital": {"eV": 1.55, "percent_on_the_guest": 47}}}}, "DD-RSH-CAM": {"moments_and_shares": "Hirshfeld's and Voronoi's, in our DFT code", "nearest_atoms_of_the_replaced_atom_Å": {"As": [2.63, 2.63, 2.64, 2.64]}, "by_charge": {"+1": {"nearest_atoms_Å": {"As": [2.6, 2.6, 2.6, 2.6]}, "largest_move_of_a_host_atom_Å": 0.11, "the_cell's_moment_μB": 0, "highest_filled_orbital": {"eV": -0.26, "percent_on_the_guest": 2}, "lowest_empty_orbital": {"eV": 1.58, "percent_on_the_guest": 46}}}}}, "structure": {"host": {"relaxed_in": "r²SCAN+rVV10", "relaxed_by": "our DFT code", "cell": {"a": 6.082}, "sites": [["In", "4a", 0, 0, 0], ["As", "4c", 0.25, 0.25, 0.25]], "starting_structure": "a measured one from the Crystallography Open Database"}, "defect_in_r²SCAN+rVV10": {"supercell_vectors_Å": [[9.123, 0.0, -9.123], [0.0, 9.123, -9.123], [9.123, 9.123, 0.0]], "the_16_nearest_atoms_from_the_guest_by_charge_Å": {"+1": [["As", -1.47, 1.61, -1.46], ["As", 1.48, 1.59, 1.47], ["As", -1.54, -1.44, 1.57], ["As", 1.57, -1.44, -1.54], ["In", -3.06, -2.96, 0.0], ["In", 0.01, -2.97, -3.06], ["In", 3.09, -2.96, 0.04], ["In", 0.03, -2.96, 3.09], ["In", -3.04, 0.11, -3.04], ["In", 3.06, 0.11, 3.06], ["In", 3.08, 0.14, -3.05], ["In", -3.05, 0.14, 3.08], ["In", 0.04, 3.16, -3.03], ["In", -3.04, 3.16, 0.05], ["In", -0.01, 3.15, 3.06], ["In", 3.06, 3.16, -0.02]]}}}, "notes": {"on all the methods": ["Charges from +1 to −1 were calculated, in a supercell of 54 atoms whose images lie 12.9 Å apart. There, at one mean-value k-point, away from Γ, VASP relaxed 14 defect structures with PBEsol, and then, with r²SCAN+rVV10, the best at each charge that the defect held. A relaxation stops, often at its first step in the second functional, once it is predicted to gain under 4 meV more in the first or 8 meV in the second (16 after its first step), and that gain is counted. One that runs out of steps may have up to 50 meV left. The size correction (after Kumagai and Oba) uses a static permittivity of 14.7, from our DFT code's perturbation theory with HSE06. Of the structures in PBEsol, 4 began from random distortions, at a charge of +1. Where PBEsol left other forms near the best there, the lowest few were relaxed in r²SCAN+rVV10 too. That stage found no clearly lower state that is counted.", "With so narrow a gap in r²SCAN the bands are far from parabolic, so the band mass is rough, and so is a shallow level's depth.", "Only the nearest neighbours are listed, so longer bonds may be left out.", "Every value leaves out spin–orbit coupling, which in r²SCAN+rVV10 narrows the host's gap by 0.11 eV (80%).", "The host was relaxed with its symmetry kept. On a coarser k-mesh that both codes took, VASP's gap with the supercell's PAW files differs from our DFT code's in HSE06 by −0.006 eV (−1.5%), and in DD-RSH-CAM by −0.042 eV (−7.8%). The conduction-band bottom is set by our DFT code's gap, so depths below it from VASP's cells would change by as much against VASP's own.", "DD-RSH-CAM's share of exact exchange comes from the electronic permittivity in HSE06, since r²SCAN nearly closes the gap, and wasn't made self-consistent. Fitted to the screening in the random-phase approximation on r²SCAN's bands, its inverse range is 1.17 Å⁻¹.", "Spin–orbit coupling closes the host's gap in r²SCAN, or nearly does, and may invert its bands, so that gap's change may understate how far the edges move.", "The search can still miss a lower structure. In 91 settled defects of a random sample, twelve further random starting structures at each charge that they held lowered the least energy at some Fermi level by over 0.1 eV in 11, in r²SCAN's first supercell. The median of those falls was 0.4 eV (17% of the gap), and the largest 1.9 eV. Counting unstable charges too, 27 of 424 states fell by over 0.1 eV. This record's values include no such further random structures.", "To scale any error here, 0.1 eV is 23% of this crystal's gap in HSE06. The tests and other runs of ours that the methods' notes cite mostly used earlier builds of the programs."], "on r²SCAN+rVV10": ["Aligned by the mean electrostatic potential, HSE06's valence-band top lies 0.16 eV below r²SCAN+rVV10's, and its conduction-band bottom 0.14 eV above r²SCAN+rVV10's, whose gap is 0.13 eV with the supercell's settings. Unless it is said below, a deep level stays put while those edges move, so its depth changes by that edge's shift.", "With r²SCAN+rVV10, VASP also relaxed the states that are stable or nearly so in a larger supercell, of 128 atoms whose images lie 17.2 Å apart, and corrected them likewise. That changed their energies by +0.04 eV at +1. In that cell they and the perfect crystal were last relaxed with four k-points in place of one, which by itself changed their energies by up to 0.02 eV. The results include those changes, while the structures are the first cell's. Any other charge takes the change of the nearest one that was repeated. Counting from the valence-band top, the first cell alone gave (+1/0) shallow, under 0.01 eV from the conduction-band bottom by a hydrogen-like model.", "The level (+1/0) is shallow: no deeper state of its electron was found by a search that began in PBEsol, and a hydrogen-like model with a calculated band mass of 0.046 free-electron masses binds it by under 0.01 eV.", "At a charge of +1, it has 4 As at 2.62 Å, where In had 4 As at 2.63 Å.", "Where Zr has a partly filled d or f shell, its levels are less sure, since r²SCAN misplaces such a shell.", "With the Fermi level at the valence-band top, the formation energy is 3.87 eV at a charge of −1. By these runs that charge is never stable, and in a larger cell the defect may not keep it.", "The chemical potentials rest on energies at 0 K in r²SCAN+rVV10, by our DFT code, of the elements, the host and any competing phases, each relaxed within its symmetry and searched for lower magnetic states in small cells. Those phases were picked from lists of known and predicted crystals by earlier calculations and learned potentials' estimates, so one may have been missed. Unmeasured cells that seem to be only the host with a little of the guest weren't counted.", "The formation energy depends only on the difference between the two chemical potentials, and other pairs may give the same."], "on HSE06": ["Our DFT code then relaxed the perfect cell and three of the defect's structures in HSE06, on the same lattice but without dispersion forces. The perfect cell's atoms hardly moved. The valence-band top is the perfect cell's highest level, moved by HSE06's step from its k-point to the true top, and the gap of 0.4 eV is HSE06's by our DFT code.", "At each structure's end our DFT code searched for a lower electronic state, with the net spin free. The atoms were held in that search, so it can miss a state that is lower only once they have moved. For the states that count it found none more than 0.03 eV lower.", "With r²SCAN+rVV10, VASP also relaxed the states that are stable or nearly so in a larger supercell, of 128 atoms whose images lie 17.2 Å apart, and corrected them likewise. That changed their energies by +0.04 eV at +1. In that cell they and the perfect crystal were last relaxed with four k-points in place of one, which by itself changed their energies by up to 0.02 eV. HSE06 wasn't run in that cell, and its energies at those charges are given the same changes. Any other charge takes the change of the nearest one that was repeated.", "As the Fermi level rises through the gap, the defect's charge goes from +1 to 0. (+1/0) is shallow: no deeper state of its electron was found, and a hydrogen-like model with a calculated band mass of 0.046 free-electron masses binds it by under 0.01 eV. No negative state was found to be stable in the gap.", "Counting from the valence-band top, the study from r²SCAN+rVV10's energies, in the same gap, has (+1/0) shallow, under 0.01 eV from the conduction-band bottom by a hydrogen-like model.", "At a charge of +1, it has 4 As at 2.61 Å, where In had 4 As at 2.63 Å.", "The defect's own relaxation in HSE06 gained 0.00 eV at +1, 0.00 eV at 0 and 0.01 eV at −1.", "Where Zr has a partly filled d or f shell, its levels are less sure, since its starting structures and spins come from semilocal functionals, and a hybrid too can misplace such a shell.", "A shallow level's depth isn't the hybrid's own, since the model takes the mass and permittivity that the study in r²SCAN used."], "on DD-RSH-CAM": ["Our DFT code then relaxed the perfect cell and three of the defect's structures in DD-RSH-CAM, on the same lattice but without dispersion forces. The perfect cell's atoms hardly moved. The valence-band top is the perfect cell's highest level, moved by DD-RSH-CAM's step from its k-point to the true top, and the gap of 0.5 eV is DD-RSH-CAM's by our DFT code. DD-RSH-CAM's share of exact exchange falls from 100% at short range to 8% at long range, which is the inverse of the crystal's electronic permittivity, and is half way between at 0.4 Å.", "At each structure's end our DFT code searched for a lower electronic state, with the net spin free. The atoms were held in that search, so it can miss a state that is lower only once they have moved. For the states that count it found none more than 0.03 eV lower.", "With r²SCAN+rVV10, VASP also relaxed the states that are stable or nearly so in a larger supercell, of 128 atoms whose images lie 17.2 Å apart, and corrected them likewise. That changed their energies by +0.04 eV at +1. In that cell they and the perfect crystal were last relaxed with four k-points in place of one, which by itself changed their energies by up to 0.02 eV. DD-RSH-CAM wasn't run in that cell, and its energies at those charges are given the same changes. Any other charge takes the change of the nearest one that was repeated.", "As the Fermi level rises through the gap, the defect's charge goes from +1 to 0. (+1/0) is shallow: no deeper state of its electron was found, and a hydrogen-like model with a calculated band mass of 0.046 free-electron masses binds it by under 0.01 eV. No negative state was found to be stable in the gap.", "Counting from the valence-band top, the study from r²SCAN+rVV10's energies, in HSE06's gap of 0.4 eV, has (+1/0) shallow, under 0.01 eV from the conduction-band bottom by a hydrogen-like model.", "At a charge of +1, it has 4 As at 2.60 Å, where In had 4 As at 2.63 Å.", "The defect's own relaxation in DD-RSH-CAM gained 0.01 eV at +1, 0.00 eV at 0 and 0.01 eV at −1.", "Where Zr has a partly filled d or f shell, its levels are less sure, since its starting structures and spins come from semilocal functionals, and a hybrid too can misplace such a shell.", "A shallow level's depth isn't the hybrid's own, since the model takes the mass and permittivity that the study in r²SCAN used."]}, "run_times": ["HSE06 single point, with a search for lower states, in our DFT code (54 atoms): 255 s on 8 vCPUs (AMD EPYC).", "HSE06 relaxation, with a search for lower states, in our DFT code (54 atoms): 146 s on 8 vCPUs (AMD EPYC).", "HSE06 band edges of the host in our DFT code (2 atoms): 5 s on 16 vCPUs (AMD EPYC).", "HSE06 relaxation, with a search for lower states, in our DFT code, 3 runs (54 atoms): 12 to 45 s each on one H200.", "DD-RSH-CAM single point, with a search for lower states, in our DFT code (54 atoms): 230 s on 8 vCPUs (AMD EPYC).", "DD-RSH-CAM relaxation, with a search for lower states, in our DFT code (54 atoms): 110 s on 8 vCPUs (AMD EPYC).", "DD-RSH-CAM band edges of the host in our DFT code (2 atoms): 8 s on 16 vCPUs (AMD EPYC).", "DD-RSH-CAM relaxation, with a search for lower states, in our DFT code, 3 runs (54 atoms): 33 to 51 s each on one H200.", "HSE06 single point of a reference in our DFT code, 2 runs (1 to 2 atoms): 15 to 18 s each on 8 vCPUs (AMD EPYC).", "r²SCAN+rVV10 single point, with a search for lower states, in our DFT code, 2 runs (54 atoms): 44 to 102 s each on 8 vCPUs (AMD EPYC, Intel Xeon).", "r²SCAN+rVV10 single point of a reference in our DFT code, 2 runs (1 to 2 atoms): 3 to 17 s each on 8 vCPUs (AMD EPYC, Intel Xeon)."]}